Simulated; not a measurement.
{"formula": "CrPd5As", "space_group": "P4/mmm", "property": "orbital make-up of the electronic states", "method": {"name": "r²SCAN, with Löwdin's projections of the states", "program": "our DFT code", "known_error": "In our tests on 61 crystals, our DFT code and VASP agreed within 0.05 eV on a centre and 1 point on a share nine times in ten, but another choice of orbitals often changes a share by 10 to 60% of itself, and typically moves a centre by 0.1 eV, or by 0.3 for an early metal's d and 0.7 for a metal's p."}, "notes": ["Our DFT code projects the states on free atoms' orbitals, made orthogonal by Löwdin's method, and our own script averages over energy, so counts and shares are approximate.", "A shell's centre is the mean energy of the middle 80% of its filled states, over all its element's atoms, and its marks are the means around their 10% and 90% points. Its count includes its share of the bonds, so a formally empty shell has one too.", "Energies are from the Fermi level, and states are counted down to −12 eV, or −17 for Cr 3d, As 4s and As 4p. A shell may have gaps between its marks, so its centre is a mean and needn't be a level. Weight in a distant band can pull a mark far out, and the centre too.", "Densities of states are of both spins, and are converged to about 5%, except beside narrow peaks and in dips. Those at the Fermi level are averaged over about 0.1 eV, so beside a steep edge they take in its tail.", "The rest of the states lies in shells that aren't named, such as most elements' outer s, or in no orbital, as between the atoms. Most metals' empty p shells aren't projected on, so their neighbours' counts and shares take in part of that weight.", "The remaining notes are on the crystal's structure and ground state.", "r²SCAN can give a metal moments that are too large, or that the real one lacks, and can choose the wrong order."], "values": {"filled_shells": {"Cr 3d": {"electrons_per_atom": 4.8, "centre_eV": -1.61, "lower_mark_eV": -4.1, "upper_mark_eV": -0.2}, "Pd 4d": {"electrons_per_atom": 9.3, "centre_eV": -3.04, "lower_mark_eV": -5.0, "upper_mark_eV": -1.2}, "As 4s": {"electrons_per_atom": 1.6, "centre_eV": -12.3, "lower_mark_eV": -13.1, "upper_mark_eV": -4.7}, "As 4p": {"electrons_per_atom": 3.4, "centre_eV": -5.08, "lower_mark_eV": -6.5, "upper_mark_eV": -1.4}}, "states_at_the_fermi_level_per_eV_per_atom": 0.53, "mean_states_per_eV_per_atom_in_ranges_from_the_fermi_level": {"−1.5 to 0 eV": 0.91, "−0.3 to 0 eV": 0.81, "0 to 0.3 eV": 0.49, "0 to 1.5 eV": 0.38}, "shares_at_the_fermi_level_percent": {"Pd 4d": 39, "Cr 3d": 36, "As 4p": 8, "As 4s": 2, "the rest": 14}, "states_at_the_fermi_level_per_eV_per_atom_of_its_element": {"Cr 3d": 1.33, "Pd 4d": 0.29, "As 4s": 0.084, "As 4p": 0.3}}, "structure": {"cell": {"a": 3.954, "c": 6.969}, "sites": [["Cr", "1a", 0, 0, 0], ["Pd", "1c", 0.5, 0.5, 0], ["Pd", "4i", 0, 0.5, 0.282], ["As", "1d", 0.5, 0.5, 0.5]], "relaxed_in": "r²SCAN", "starting_structure": "a calculated one from the Open Quantum Materials Database"}, "ground_state": {"method": "r²SCAN", "program": "our DFT code", "energy_above_hull_meV_per_atom": 0, "magnetic_order": "antiferromagnetic"}, "notes_on_the_results": {"notes": ["Within 1.5 eV of the Fermi level the density of states, per eV and atom and averaged over about 0.1 eV, is highest (1.22) at the lower end of that range. Within 1.5 eV of the Fermi level it is lowest (0.28) at +0.85 eV."]}, "run_times": {"this_property": ["Our DFT code, r²SCAN single point with density of states (14 atoms, 7×7×7 k-mesh, 13×13×13 k-mesh for the density of states, spin-polarised): 90 s on 16 vCPUs (AMD EPYC)."]}}